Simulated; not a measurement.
{"formula": "Ni9Cu2Zn", "space_group": "P4/mmm", "property": "magnetic ground state among collinear orders", "method": {"name": "r²SCAN", "program": "dft", "known_error": "On metals of V to Ni other than oxides and halides in our tests, it told rightly whether a magnet has a net moment or is an antiferromagnet in 82 of 96, made strong magnets' net moments 14% too large on average, and gave moments to 13 of 22 that have no magnetic order. Its competing phases and elements may have used any of our builds. Put on one zero, their energies agreed within 0.13 meV per atom in nine of ten, but about one magnetic run in fifty ended in another state."}, "notes": ["The moments are spins alone, and a site's is that within a sphere whose radius is about 0.4 of its atom's shortest bond.", "A label such as Ni1 counts that element's sites, in the structure's order.", "Moments that are too large can reverse the polarisation's sign, as they do in iron.", "In our tests r²SCAN made most magnetic metals' net moments too large, a few by over half. A weak moment can be several times too large, and even a large one may not be real."], "caution": "Some of these results are doubtful; see the notes after them.", "structure": {"cell": {"a": 3.508, "c": 10.52}, "sites": [["Ni", "1a", 0, 0, 0], ["Ni", "2e", 0, 0.5, 0.5], ["Ni", "2g", 0, 0, 0.3343], ["Ni", "4i", 0, 0.5, 0.1691], ["Cu", "2h", 0.5, 0.5, 0.3345], ["Zn", "1c", 0.5, 0.5, 0]], "relaxed_in": "r²SCAN", "starting_structure": "a calculated one from the Alexandria database"}, "values": {"magnetic_order": "ferromagnetic", "kind_of_order_is_decided_in_this_method": true, "net_moment_μB_per_formula_unit": 4.84, "magnetisation_T": 0.44, "site_moments_μB": {"Ni1": 0.53, "Ni2": 0.62, "Ni3": 0.61, "Ni4": 0.57}, "spin_polarisation_at_fermi_level_percent": -54, "list_of_orders": [{"order": "parallel spins", "energy_meV_per_magnetic_atom": 0}, {"order": "spins opposed in all of the Ni3–Ni4 pairs at 2.47 Å, none of the Ni2–Ni3 pairs at 2.47 Å and none of the Ni2–Ni2 pairs at 2.48 Å", "energy_meV_per_magnetic_atom": 23}, {"order": "spins opposed in none of the Ni3–Ni4 pairs at 2.47 Å, half of the Ni2–Ni3 pairs at 2.47 Å and none of the Ni2–Ni2 pairs at 2.48 Å", "energy_meV_per_magnetic_atom": 24}]}, "ground_state": {"method": "r²SCAN", "program": "dft", "energy_above_hull_meV_per_atom": 44}, "notes_on_the_results": {"notes": ["By their coarse meshes of k-points, the list's energies can be several meV off.", "The polarisation is averaged over about 0.1 eV, and is negative since it favours the minority spin.", "This is the lowest state found from 19 collinear starts. The list's distances and energies, per Ni, are from rougher runs with fewer k-points, on the structure relaxed from parallel spins. With the two compared states relaxed and with the full k-points, the best other state lies 22 meV per Ni higher. The list leaves out further states, from +47 up."]}}